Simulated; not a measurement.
{"formula": "HfPdAl", "space_group": "P-62m", "property": "orbital make-up of the electronic states", "method": {"name": "r²SCAN, with Löwdin's projections of the states", "program": "our DFT code", "known_error": "In our tests on 61 crystals, our DFT code and VASP agreed within 0.05 eV on a centre and 1 point on a share nine times in ten, but another choice of orbitals often changes a share by 10 to 60% of itself, and typically moves a centre by 0.1 eV, or by 0.3 for an early metal's d and 0.7 for a metal's p."}, "notes": ["Our DFT code projects the states on free atoms' orbitals, made orthogonal by Löwdin's method, and our own script averages over energy, so counts and shares are approximate.", "A shell's centre is the mean energy of the middle 80% of its filled states, over all its element's atoms, and its marks are the means around their 10% and 90% points. Its count includes its share of the bonds, so a formally empty shell has one too.", "Energies are from the Fermi level, and states are counted down to −12 eV, or −17 for Hf 5d and Al 3p. A shell may have gaps between its marks, so its centre is a mean and needn't be a level. Weight in a distant band can pull a mark far out, and the centre too.", "Densities of states are of both spins, and are converged to about 5%, except beside narrow peaks and in dips. Those at the Fermi level are averaged over about 0.1 eV, so beside a steep edge they take in its tail.", "The rest of the states lies in shells that aren't named, such as most elements' outer s, or in no orbital, as between the atoms. Most metals' empty p shells aren't projected on, so their neighbours' counts and shares take in part of that weight.", "These states are calculated without spin–orbit coupling, which would split Hf 5d."], "values": {"filled_shells": {"Hf 5d": {"electrons_per_atom": 2.9, "centre_eV": -2.67, "lower_mark_eV": -5.8, "upper_mark_eV": -0.5}, "Pd 4d": {"electrons_per_atom": 9.2, "centre_eV": -4.39, "lower_mark_eV": -5.5, "upper_mark_eV": -2.9}, "Al 3p": {"electrons_per_atom": 2.4, "centre_eV": -3.12, "lower_mark_eV": -6.5, "upper_mark_eV": -0.7}}, "states_at_the_fermi_level_per_eV_per_atom": 0.25, "mean_states_per_eV_per_atom_in_ranges_from_the_fermi_level": {"−1.5 to 0 eV": 0.54, "−0.3 to 0 eV": 0.32, "0 to 0.3 eV": 0.4, "0 to 1.5 eV": 0.62}, "shares_at_the_fermi_level_percent": {"Hf 5d": 56, "Al 3p": 15, "Pd 4d": 15, "the rest": 15}, "states_at_the_fermi_level_per_eV_per_atom_of_its_element": {"Hf 5d": 0.42, "Pd 4d": 0.11, "Al 3p": 0.12}}, "structure": {"cell": {"a": 7.167, "c": 3.502}, "sites": [["Hf", "3f", 0.402, 0, 0], ["Pd", "1a", 0, 0, 0], ["Pd", "2d", "1/3", "2/3", 0.5], ["Al", "3g", 0.7414, 0, 0.5]], "relaxed_in": "r²SCAN", "starting_structure": "a calculated one from the Alexandria database"}, "ground_state": {"method": "r²SCAN", "program": "our DFT code", "energy_above_hull_meV_per_atom": 0, "magnetic_order": "none"}, "notes_on_the_results": {"notes": ["Within 1.5 eV of the Fermi level the density of states, per eV and atom and averaged over about 0.1 eV, is highest (1.02) at +1.00 eV. Within 1.5 eV of the Fermi level it is lowest (0.25) at the Fermi level."]}, "run_times": {"this_property": ["Our DFT code, r²SCAN single point with density of states (9 atoms, 360 k-points, 2,299-point k-mesh for the density of states): 26 s on 16 vCPUs (AMD EPYC)."]}}